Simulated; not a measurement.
{"material": "amorphous Zr₆₆Al₂₁Ta₁₃ oxide", "family": "amorphous high-κ oxides", "design": {"base": "Zr", "second": "Ta", "second_percent": 13, "third": "Al", "third_percent": 21, "fourth": null, "fourth_percent": 0, "nitrogen": 0}, "nominal_atomic_percent": {"Al": 7.09, "O": 66.22, "Ta": 4.39, "Zr": 22.3}, "method": "One cell of this glass, which learned potentials quenched from the melt and DFT then relaxed. One cell's values scatter about the glass's. Springs kept the hot anions from pairing. So fast a quench leaves more disorder than a real glass has, and the composition may really crystallise or unmix. VASP then calculated the cells in r²SCAN+rVV10 at one k-point, without spin. A cell counts as relaxed if no force is over 0.15 eV/Å. A learned potential proposes how the ions follow a strain or a field, and directions in which it slides are pinned. That can leave one cell's modulus a fifth too high. The moduli are Voigt's averages, an upper bound. Neighbours are counted within 1.32 times the cation's usual distance to its three nearest anions, and their means are over the cations. The mean bond length averages each kind of bond's median. The formation energy is from the elements' crystals and molecules, whose runs had their own cutoff and k-meshes, with no correction. The electrons' responses are plain r²SCAN's. The spectrum is of independent electrons on a finer mesh, with the empty bands raised by HSE06's shift. Tauc's line is fitted where α is 30,000 to 200,000 per cm, and no gap is given where it ends well below the cells' lowest transitions. The index is at 633 nm, from ε∞ in a finite field, with that spectrum's dispersion.", "check_against_measurements": {"summary": "Against measurements on dense films and bulk glasses of oxides and oxynitrides, this method's mean error, and its root-mean-square error in a change, were: density 1% low and 5% (45 cases); Young's modulus 18% low and 21% (29 cases); index 1% high and 3% (34 cases); dielectric constant κ 3% low and 37% (76 cases); Tauc gap 13% low and 23% (31 cases, and 1 with no value). Over amorphous materials of all sorts, they were 1% high and 2% for 50 bond lengths, and 1% high and 13% for 53 coordination numbers. No formation energy or thermal conductivity was compared.", "properties": {"density": {"bar": "met", "least_change_taken_as_resolved": "12%"}, "Young's modulus": {"bar": "missed, with an error in a change of 21% (23% among films), against a bar of 11% and 64% for predicting no change", "least_change_taken_as_resolved": "26%"}, "refractive index": {"bar": "missed, with an error in a change of 4.1% among films, against a bar of 3.5% and 19% for predicting no change", "least_change_taken_as_resolved": "7%"}, "dielectric constant κ": {"bar": "missed, with an error in a change of 37% (45% among films), against a bar of 15% and 90% for predicting no change", "least_change_taken_as_resolved": "57%"}, "Tauc gap": {"bar": "missed, with an error in a change of 23%, against a bar of 9% and 39% for predicting no change", "least_change_taken_as_resolved": "26%"}, "mean bond length": {"bar": "missed, with an error in a change of 2.7% among films, against a bar of 2% and 22% for predicting no change", "least_change_taken_as_resolved": "4%"}, "mean coordination number": {"bar": "missed, with an error in a change of 13% (15% among films), against a bar of 10% and 69% for predicting no change", "least_change_taken_as_resolved": "17%"}}}, "known_limit": "In the comparison with measurements, five of nine films with much La or Zr had a calculated κ of 1.6 to 1.8 times the measured one, though two of LaLuO₃ had a third too little. So a rise in κ that comes from adding either may not be real.", "atoms_in_the_cell": {"Al": 7, "O": 67, "Ta": 5, "Zr": 22}, "density_g_per_cm3": 5.815, "youngs_modulus_gpa": 140.227, "mean_coordination": 6.176, "mean_bond_length_angstrom": 2.054, "formation_energy_ev_per_atom": -3.487, "static_dielectric_constant": 23.353, "refractive_index": 2.144, "tauc_gap_ev": 5.042, "bulk_modulus_gpa": 114.155, "shear_modulus_gpa": 54.131, "electronic_dielectric_constant": 4.44, "hse06_gap_between_levels_at_gamma_ev": 4.98, "failures": [], "structure_from_the_learned_potential": {"cubic_cell_side_angstrom": 10.586, "positions_angstrom": {"Al": [[8.738, 5.92, 0.653], [2.987, 6.84, 0.935], [0.969, 4.994, 0.189], [0.432, 7.978, 0.774], [9.18, 5.517, 8.43], [8.071, 8.85, 8.029], [8.194, 3.529, 2.854]], "O": [[5.595, 10.138, 3.659], [5.693, 9.805, 0.462], [8.23, 4.402, 1.329], [10.018, 5.551, 10.089], [4.681, 7.14, 0.364], [4.442, 3.311, 3.981], [1.374, 10.467, 6.704], [3.2, 4.838, 1.876], [0.22, 9.495, 1.636], [1.246, 6.573, 1.506], [6.317, 5.491, 6.546], [2.81, 2.223, 8.042], [8.679, 7.369, 4.25], [4.153, 2.931, 10.556], [8.19, 10.104, 1.501], [0.825, 2.763, 6.298], [1.099, 7.306, 7.195], [2.426, 2.005, 2.109], [6.885, 7.902, 2.217], [9.095, 2.026, 1.987], [3.047, 1.243, 5.369], [9.168, 2.003, 9.012], [5.002, 1.469, 1.843], [0.085, 8.938, 4.348], [0.447, 0.331, 9.138], [2.493, 8.527, 0.458], [2.598, 8.253, 5.171], [0.582, 4.234, 1.728], [4.345, 7.148, 8.022], [4.933, 10.578, 8.53], [0.339, 8.137, 9.648], [6.146, 2.385, 8.902], [8.979, 5.942, 6.437], [8.32, 7.107, 8.634], [8.537, 9.69, 9.663], [4.638, 9.6, 5.95], [7.671, 4.625, 8.888], [4.688, 3.444, 6.552], [1.456, 3.522, 9.789], [6.301, 8.373, 9.018], [8.141, 3.231, 6.209], [5.081, 4.856, 9.299], [0.438, 1.011, 3.734], [10.231, 4.213, 7.841], [3.11, 5.483, 5.039], [2.64, 4.8, 7.455], [3.662, 7.138, 2.663], [7.267, 4.966, 4.037], [2.719, 9.185, 8.248], [2.798, 9.956, 3.074], [9.727, 8.917, 7.183], [0.505, 1.4, 0.856], [9.666, 3.52, 3.819], [1.686, 3.566, 3.943], [6.986, 2.44, 3.537], [3.314, 0.212, 10.41], [5.617, 7.153, 4.318], [8.048, 10.262, 4.1], [7.028, 6.305, 0.192], [7.19, 8.168, 6.409], [2.552, 5.646, 10.101], [9.273, 7.502, 1.256], [7.123, 1.752, 0.489], [7.697, 10.519, 7.347], [6.259, 1.486, 5.996], [5.663, 4.333, 1.64], [0.411, 5.813, 4.804]], "Ta": [[0.726, 9.252, 8.254], [4.004, 3.096, 2.146], [3.299, 4.099, 9.111], [0.377, 2.515, 2.547], [7.172, 6.562, 5.223]], "Zr": [[5.624, 6.39, 2.061], [6.818, 0.727, 2.516], [1.901, 5.472, 3.377], [5.178, 1.096, 10.263], [9.253, 0.806, 0.136], [6.155, 3.445, 5.258], [7.584, 1.909, 7.661], [7.3, 8.528, 0.264], [4.172, 8.711, 3.978], [0.618, 2.416, 8.317], [1.571, 10.391, 4.702], [2.029, 10.581, 1.283], [4.221, 8.833, 9.644], [9.974, 4.143, 5.737], [9.108, 8.941, 2.989], [6.584, 10.131, 5.6], [2.895, 3.318, 5.73], [2.939, 6.78, 6.652], [3.46, 0.313, 7.173], [6.644, 3.827, 10.456], [6.265, 6.349, 8.482], [10.258, 7.482, 5.717]]}}, "structure_relaxed_by_dft": {"cubic_cell_side_angstrom": 10.602, "positions_angstrom": {"Al": [[8.763, 5.925, 0.643], [3.028, 6.804, 0.935], [0.974, 4.972, 0.169], [0.495, 7.977, 0.787], [9.177, 5.525, 8.434], [8.067, 8.872, 8.039], [8.164, 3.585, 2.877]], "O": [[5.636, 10.182, 3.651], [5.714, 9.815, 0.458], [8.247, 4.414, 1.325], [10.041, 5.554, 10.088], [4.715, 7.124, 0.312], [4.424, 3.293, 3.998], [1.386, 10.469, 6.713], [3.248, 4.879, 1.927], [0.266, 9.459, 1.706], [1.274, 6.554, 1.523], [6.322, 5.518, 6.562], [2.818, 2.234, 8.066], [8.707, 7.34, 4.248], [4.146, 2.934, 10.585], [8.23, 10.109, 1.496], [0.808, 2.738, 6.322], [1.135, 7.388, 7.187], [2.41, 2.032, 2.099], [6.928, 7.919, 2.221], [9.051, 2.031, 2.028], [3.027, 1.25, 5.384], [9.154, 2.019, 9.017], [5.044, 1.488, 1.855], [0.071, 8.941, 4.396], [0.436, 0.34, 9.153], [2.487, 8.496, 0.461], [2.658, 8.282, 5.154], [0.605, 4.215, 1.714], [4.344, 7.166, 7.99], [4.943, 0.005, 8.556], [0.325, 8.167, 9.682], [6.141, 2.395, 8.919], [8.98, 5.94, 6.463], [8.313, 7.118, 8.651], [8.535, 9.715, 9.664], [4.666, 9.66, 5.947], [7.682, 4.631, 8.912], [4.674, 3.448, 6.582], [1.451, 3.507, 9.782], [6.309, 8.402, 9.014], [8.151, 3.245, 6.209], [5.076, 4.846, 9.298], [0.424, 1.004, 3.742], [10.233, 4.214, 7.853], [3.115, 5.465, 4.998], [2.618, 4.821, 7.458], [3.761, 7.224, 2.603], [7.236, 4.986, 4.013], [2.726, 9.245, 8.31], [2.808, 10.01, 3.076], [9.731, 8.929, 7.215], [0.453, 1.379, 0.887], [9.66, 3.581, 3.811], [1.626, 3.544, 3.968], [6.986, 2.461, 3.565], [3.338, 0.19, 10.475], [5.633, 7.192, 4.327], [8.079, 10.268, 4.093], [7.045, 6.318, 0.198], [7.232, 8.201, 6.39], [2.57, 5.602, 10.136], [9.322, 7.494, 1.253], [7.145, 1.732, 0.468], [7.705, 10.547, 7.355], [6.259, 1.504, 6.013], [5.687, 4.321, 1.644], [0.447, 5.829, 4.885]], "Ta": [[0.736, 9.261, 8.275], [4.019, 3.09, 2.145], [3.299, 4.059, 9.084], [0.328, 2.509, 2.57], [7.173, 6.579, 5.227]], "Zr": [[5.661, 6.401, 2.064], [6.883, 0.757, 2.519], [1.844, 5.434, 3.371], [5.183, 1.101, 10.282], [9.218, 0.824, 0.119], [6.144, 3.457, 5.271], [7.58, 1.926, 7.666], [7.32, 8.544, 0.254], [4.209, 8.761, 3.942], [0.593, 2.395, 8.331], [1.56, 10.383, 4.71], [2.009, 0.009, 1.297], [4.228, 8.852, 9.69], [10.0, 4.145, 5.759], [9.133, 8.924, 2.982], [6.616, 10.165, 5.599], [2.885, 3.305, 5.73], [2.952, 6.771, 6.606], [3.485, 0.297, 7.177], [6.641, 3.836, 10.458], [6.241, 6.368, 8.517], [10.237, 7.495, 5.758]]}}, "run_times": ["melt and quench on the learned potential PET-MAD-S 1.6 (with VASP's single points, to correct its pressure), 6 runs (98 to 104 atoms): 5,876 to 8,435 s each on 4 vCPUs (AMD EPYC).", "r²SCAN+rVV10 relaxation in VASP, 6 runs (98 to 104 atoms): 246 to 1,014 s each on 16 vCPUs (AMD EPYC, Intel Xeon).", "r²SCAN response to a field in VASP, 4 runs (101 to 104 atoms): 754 to 1,542 s each on 16 vCPUs (AMD EPYC, Intel Xeon).", "r²SCAN+rVV10 force constants in VASP, 4 runs (101 to 104 atoms): 505 to 676 s each on 16 vCPUs (AMD EPYC, Intel Xeon).", "r²SCAN+rVV10 elastic constants in VASP, 6 runs (98 to 104 atoms): 793 to 1,121 s each on 16 vCPUs (AMD EPYC).", "HSE06 levels in VASP, 4 runs (101 to 104 atoms): 171 to 269 s each on 16 vCPUs (AMD EPYC, Intel Xeon).", "r²SCAN optical spectrum in VASP, 4 runs (101 to 104 atoms): 671 to 885 s each on 16 vCPUs (AMD EPYC, Intel Xeon)."]}